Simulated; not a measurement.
{"formula": "Tl3SbO7", "space_group": "Cmcm", "property": "relaxed structure and formation energy", "method": {"name": "r²SCAN", "program": "our DFT code", "known_error": "On oxides and halides in our tests, it missed measured formation enthalpies by 0.07 eV per atom and volumes by 1% on average. Its competing phases and elements may have used any of our builds. Put on one zero, their energies agreed within 0.13 meV per atom in nine of ten, but about one magnetic run in fifty ended in another state."}, "notes": ["A learned potential took the relaxation's first steps, and DFT finished it. No distortion of lower symmetry was looked for, except any that an order of spins or orbitals brings, so the crystal may be unstable against one.", "The values with spin–orbit coupling rest on a further run, with no atom moved. All the others leave it out. In our tests on six compounds, our DFT code and VASP differed by 0.01 eV per atom on average in the coupling's effect on the formation energy.", "The hull is built from a list of measured and predicted phases of these elements, in the same method. Most of those were relaxed by a learned potential and then loosely by DFT, which in a few left the potential's cell as it was.", "Without spin–orbit coupling, which lowers free atoms of Tl, Pb, Bi and Po, the cohesive energy is too high.", "A label such as Tl1 counts that element's sites, in the structure's order.", "The formation energy is relative to hcp Tl, rhombohedral Sb and O₂ molecules.", "Our list of phases has no other structure of this formula, so none was compared."], "caution": "Some of these results are doubtful; see the notes after them.", "values": {"formation_energy_eV_per_atom": -1.031, "energy_above_hull_meV_per_atom": 5, "cohesive_energy_eV_per_atom": 3.64, "band_gap_eV": 0.0, "states_at_fermi_level_per_eV_per_atom": 0.03, "unenhanced_sommerfeld_coefficient_mJ_per_K2_per_mol_of_atoms": 0.07, "density_g_per_cm3": 9.63, "volume_Å3_per_atom": 13.27, "magnetic_order": "none", "formation_energy_with_spin_orbit_eV_per_atom": -0.997, "band_gap_with_spin_orbit_eV": 0.0, "states_at_fermi_level_with_spin_orbit_per_eV_per_atom": 0.03, "dimensions_of_bonding": 3, "is_polar": false, "nearest_neighbours_Å": {"Sb–O": 1.95, "Tl–O": 2.2}, "neighbours": {"Tl1": "8 O (2 at 2.29, 2 at 2.38 and 4 at 2.62 Å) [TlO₈ cube]", "Tl2": "7 O at 2.20 to 2.63 Å", "Sb": "6 O (2 at 1.95 and 4 at 1.98 Å) [SbO₆ octahedron, angles 84 to 96°]", "O1 and O3": "4 Tl at 2.20 to 2.38 Å", "O2": "2 Sb at 1.95 Å (147° apart) and 2 Tl at 2.63 Å", "O4": "1 Sb at 1.98 Å and 3 Tl (1 at 2.28, 1 at 2.37 and 1 at 2.62 Å)"}, "shortest_distances_of_other_pairs_Å": {"Tl–Tl": 3.54, "Tl–Sb": 3.59, "Sb–Sb": 3.74}, "lowest_mixture_of_other_formulas": [{"formula": "TlSbO4", "space_group": "P2_1/c", "share_of_atoms": 0.545, "formation_energy_eV_per_atom": -1.246, "structure_is_by_analogy": true}, {"formula": "Tl2O3", "space_group": "Ia-3", "share_of_atoms": 0.455, "formation_energy_eV_per_atom": -0.783, "structure_is_from": "the Materials Project"}], "energy_above_that_mixture_meV_per_atom": 5}, "structure": {"cell": {"a": 7.396, "b": 10.563, "c": 7.477}, "sites": [["Tl", "4a", 0, 0, 0], ["Tl", "8g", 0.2393, 0.2635, 0.25], ["Sb", "4b", 0, 0.5, 0], ["O", "4c", 0, 0.1398, 0.25], ["O", "4c", 0, 0.4477, 0.25], ["O", "4c", 0, 0.874, 0.25], ["O", "16h", 0.1965, 0.3737, 0.523]], "relaxed_in": "r²SCAN", "before_relaxation": {"source": "a calculated one from the Alexandria database", "space_group": "Cmcm", "cell": {"a": 7.499, "b": 10.723, "c": 7.591}, "sites": [["Tl", "4a", 0, 0, 0], ["Tl", "8g", 0.2395, 0.2634, 0.25], ["Sb", "4b", 0, 0.5, 0], ["O", "4c", 0, 0.1401, 0.25], ["O", "4c", 0, 0.4472, 0.25], ["O", "4c", 0, 0.8734, 0.25], ["O", "16h", 0.1971, 0.3738, 0.5223]]}}, "notes_on_the_results": {"notes": ["The states at the Fermi level are averaged over about 0.1 eV. Its bands overlap so little that this average may be what gives it most of them, so they and the Sommerfeld coefficient are only rough.", "Through its 8 O, Tl1 shares edges with 10 Tl and 2 Sb. Through its 7 O, Tl2 shares edges with 7 Tl and 2 Sb, and corners with 1 Tl and 2 Sb. Through its 6 O, Sb shares edges with 6 Tl, and corners with 4 Tl and 2 Sb (Sb–O–Sb 147°).", "The relaxed crystal is itself among the listed phases, one from Alexandria.", "No moments survive from a start with parallel spins.", "It has no gap, as the valence and conduction bands overlap, by at least 0.14 eV.", "With spin–orbit coupling it has no gap, as the valence and conduction bands overlap by at least 0.14 eV. Without it there is none, as they overlap by at least 0.14 eV. The two overlaps come from different k-points, so a change in them needn't all be the coupling's.", "Its bands, in r²SCAN, touch or overlap only slightly, and that functional can close a real gap."]}, "run_times": {"relaxation_and_ground_state": ["The learned potential PET-MAD, first guess at the structure, which DFT may not use (22 atoms): 12 s on 4 vCPUs (Intel Xeon).", "Our DFT code, r²SCAN single point, 4 runs (22 atoms): from 13 s (60 k-points, light settings) to 34 s (36 k-points, spin-polarised) on 4 vCPUs (Intel Xeon), summing to 93 s.", "Our DFT code, r²SCAN relaxation (22 atoms, 128 k-points, 6 steps): 25 s on 4 vCPUs (Intel Xeon 6975P-C).", "Our DFT code, r²SCAN single point with band energies, 2 runs (22 atoms, 180 k-points): 16 s (bands at 11 k-points) and 45 s (bands at 140 k-points) on 4 vCPUs (Intel Xeon 6975P-C).", "Our DFT code, r²SCAN single point with band energies (22 atoms, 180 k-points, bands at 455 k-points): 4 s on one H100 GPU.", "Our DFT code, r²SCAN single point with density of states (22 atoms, 64 k-points, 512-point k-mesh for the density of states): 27 s on 4 vCPUs (Intel Xeon 6975P-C).", "Our DFT code, r²SCAN+SOC single point with density of states (22 atoms, 64 k-points, 512-point k-mesh for the density of states): 41 s on 16 vCPUs (AMD EPYC).", "Our DFT code, r²SCAN+SOC single point with band energies (22 atoms, 64 k-points, bands at 13 k-points): 45 s on 4 vCPUs (AMD EPYC 9R45).", "Together these used 28 vCPU-minutes and 4 s of an H100."]}}